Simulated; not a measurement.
{"formula": "NbCo3Ga2", "space_group": "P4/mmm", "property": "relaxed structure and formation energy", "method": {"name": "r²SCAN", "program": "dft", "known_error": "On magnetic metals in our tests, it missed measured formation enthalpies by 0.08 eV per atom and volumes by 2% on average. Its competing phases and elements may have used any of our builds. Put on one zero, their energies agreed within 0.13 meV per atom in nine of ten, but about one magnetic run in fifty ended in another state."}, "notes": ["A learned potential took the relaxation's first steps, and DFT finished it. No distortion of lower symmetry was looked for, except any that an order of spins or orbitals brings, so the crystal may be unstable against one.", "The hull is built from a list of measured and predicted phases of these elements, in the same method. Most of those were relaxed by a learned potential and then loosely by DFT, which in a few left the potential's cell as it was.", "In our tests the cohesive energies of 22 transition metals missed by 0.4 eV per atom on average, and a compound carries its elements' errors in proportion.", "The states at the Fermi level are averaged over about 0.1 eV.", "A label such as Co1 counts that element's sites, in the structure's order.", "The formation energy is relative to bcc Nb, ferromagnetic fcc Co (lower in r²SCAN than its usual form) and α-Ga.", "Our list of phases has no other structure of this formula, so none was compared.", "r²SCAN puts the magnetic metals Cr, Fe and Co too low in energy beside many of their compounds, so one that has been made can seem unstable, most of all where that element is among its competing phases. In our tests, the formation energies of CoSb, Co₂P, Zr₂Co, HfCo₂, FeGe, FeSi and Cr₃Si lay about 0.1 to 0.2 eV per atom above measured ones, but those of Pt's alloys with Cr or Fe (CrPt₃, FePt, FePt₃ and Fe₃Pt) lay about as far below.", "r²SCAN can give a metal moments that are too large, or that the real one lacks, and can choose the wrong order."], "values": {"formation_energy_eV_per_atom": -0.178, "energy_above_hull_meV_per_atom": 114, "cohesive_energy_eV_per_atom": 4.56, "band_gap_eV": 0.0, "states_at_fermi_level_per_eV_per_atom": 0.4, "unenhanced_sommerfeld_coefficient_mJ_per_K2_per_mol_of_atoms": 0.94, "density_g_per_cm3": 8.93, "volume_Å3_per_atom": 12.68, "magnetic_order": "antiferromagnetic", "kind_of_order_is_decided_in_this_method": true, "net_moment_μB_per_formula_unit": 0.0, "dimensions_of_bonding": 3, "is_polar": false, "nearest_neighbours_Å": {"Co–Ga": 2.49, "Nb–Co": 2.67}, "neighbours": {"Nb": "8 Co at 2.67 Å and 4 Nb at 2.85 Å", "Co1": "8 Ga at 2.49 Å and 6 Co (4 at 2.85 and 2 at 2.92 Å)", "Co2": "4 Ga at 2.49 Å, 4 Nb at 2.67 Å and 5 Co (4 at 2.85 and 1 at 2.92 Å)", "Ga": "8 Co at 2.49 Å and 5 Ga (4 at 2.85 and 1 at 2.94 Å)"}, "shortest_distances_of_other_pairs_Å": {"Nb–Ga": 3.21}, "lowest_mixture_of_other_formulas": [{"formula": "Co2NbGa", "space_group": "Fm-3m", "share_of_atoms": 0.667, "formation_energy_eV_per_atom": -0.344, "structure_is_from": "the Materials Project"}, {"formula": "CoGa", "space_group": "Pm-3m", "share_of_atoms": 0.333, "formation_energy_eV_per_atom": -0.189, "structure_is_from": "the Materials Project"}], "energy_above_that_mixture_meV_per_atom": 114}, "structure": {"cell": {"a": 2.852, "c": 9.355}, "sites": [["Nb", "1a", 0, 0, 0], ["Co", "1d", 0.5, 0.5, 0.5], ["Co", "2h", 0.5, 0.5, 0.1877], ["Ga", "2g", 0, 0, 0.3431]], "relaxed_in": "r²SCAN", "before_relaxation": {"source": "a guess, made by putting other elements into a known structure and scaling its cell", "space_group": "P4/mmm", "cell": {"a": 2.806, "c": 9.653}, "sites": [["Nb", "1a", 0, 0, 0], ["Co", "1d", 0.5, 0.5, 0.5], ["Co", "2h", 0.5, 0.5, 0.1921], ["Ga", "2g", 0, 0, 0.3434]]}}, "run_times": {"relaxation_and_ground_state": ["The learned potential PET-OMat, first guess at the structure, which DFT may not use (6 atoms): 12 s on 4 vCPUs (AMD EPYC).", "r²SCAN single point, 21 runs: from 8 s (6 atoms, 588 k-points, light settings) to 54 s (12 atoms, 400 k-points, spin-polarised, light settings) on 4 vCPUs (AMD EPYC), summing to 8.1 min.", "r²SCAN single point, 9 runs (12 atoms, spin-polarised): from 11 s (300 k-points, light settings) to 36 s (576 k-points) on 16 vCPUs (AMD EPYC), summing to 2.6 min.", "r²SCAN relaxation, 2 runs (6 atoms, 484 k-points, spin-polarised): 27 s (6 steps) and 33 s (9 steps) on 4 vCPUs (AMD EPYC).", "r²SCAN relaxation, 7 runs (spin-polarised): from 9 s (6 atoms, 486 k-points, 4 steps) to 35 s (12 atoms, 576 k-points, 7 steps) on 16 vCPUs (AMD EPYC), summing to 2.7 min.", "r²SCAN single point, 3 runs (spin-polarised, light settings): from 41 s (6 atoms, 800 k-points) to 3.1 min (6 atoms, 784 k-points) on 4 vCPUs (AMD EPYC), summing to 6.2 min.", "r²SCAN single point with band energies (12 atoms, 576 k-points, bands at 157 k-points, spin-polarised): 23 s on 16 vCPUs (AMD EPYC).", "Together these used 2.6 vCPU-hours."]}}